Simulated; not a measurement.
{"formula": "Sc2Pd2Ge", "space_group": "C2/c", "property": "electric field gradients and quadrupole couplings", "method": {"name": "r²SCAN", "program": "our DFT code", "known_error": "In our tests on 74 crystals, 83 quadrupole couplings of various elements lay typically 10% from the measured ones, and within 25% four times in five, though small ones can be far off."}, "notes": ["The gradients are for atoms at rest. Vzz is the tensor's principal value of largest size. A coupling is the size of eQVzz/h, for the isotope's tabulated quadrupole moment Q (Stone, IAEA, INDC(NDS)-0833, 2021).", "The gradient at Pd is what is left of large parts that cancel. In our repeats of gradients over 0.3 × 10²¹ V/m² that passed our other checks, our DFT code's and VASP's sizes differed by over a quarter at 3 of 36 sites of Pd and 12 of 55 of Pt."], "caution": "Some of these results are doubtful; see the notes after them.", "values": {"sites": {"Sc": {"Vzz_1e21_V_per_m2": -2.31, "asymmetry": 0.46, "Vzz_axis": "towards a neighbouring Pd", "isotope": "45Sc", "quadrupole_coupling_size_MHz": 12.3, "highest_NQR_line_MHz": 2.57}, "Pd": {"Vzz_1e21_V_per_m2": 12.5, "asymmetry": 0.58, "isotope": "105Pd", "quadrupole_coupling_size_MHz": 200, "highest_NQR_line_MHz": 56.6}, "Ge": {"Vzz_1e21_V_per_m2": -2.89, "asymmetry": 0.48, "isotope": "73Ge", "quadrupole_coupling_size_MHz": 13.7, "highest_NQR_line_MHz": 2.24}}}, "structure": {"cell": {"a": 9.147, "b": 5.829, "c": 7.054, "beta": 110.22}, "sites": [["Sc", "8f", 0.1649, 0.11, 0.1583], ["Pd", "8f", 0.1142, 0.373, 0.4623], ["Ge", "4e", 0, 0.7342, 0.25]], "relaxed_in": "r²SCAN", "starting_structure": "a calculated one from the Alexandria database"}, "ground_state": {"method": "r²SCAN", "program": "our DFT code", "energy_above_hull_meV_per_atom": 40, "magnetic_order": "none"}, "notes_on_the_results": {"notes": ["At Pd and Ge, a coarser mesh of k-points may change the gradient by up to a quarter, or by 0.04 × 10²¹ V/m² where it is small."]}, "run_times": {"this_property": ["Our DFT code, r²SCAN single point with electric field gradients, 2 runs (10 atoms): 23 s (1,152 k-points) and 38 s (2,352 k-points) on 16 vCPUs (AMD EPYC)."]}}